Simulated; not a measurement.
{"formula": "C14H8O3", "space_group": "P2_12_12", "property": "orbital make-up of the electronic states", "method": {"name": "r²SCAN+rVV10, with Löwdin's projections of the states", "program": "our DFT code", "known_error": "In our tests on 61 crystals, our DFT code and VASP agreed within 0.05 eV on a centre and 1 point on a share nine times in ten, but another choice of orbitals often changes a share by 10 to 60% of itself, and typically moves a centre by 0.1 eV, or by 0.3 for an early metal's d and 0.7 for a metal's p."}, "notes": ["Our DFT code projects the states on free atoms' orbitals, made orthogonal by Löwdin's method, and our own script averages over energy, so counts and shares are approximate.", "A shell's centre is the mean energy of the middle 80% of its filled states, over all its element's atoms, and its marks are the means around their 10% and 90% points. Its count includes its share of the bonds, so a formally empty shell has one too.", "What a shell has below the lowest energy that is counted, as in the 2s bands of N, O and F, is left out, so its count can be short.", "Energies are from the valence-band top, and states are counted down to −12 eV. A shell may have gaps between its marks, so its centre is a mean and needn't be a level. Weight in a distant band can pull a mark far out, and the centre too.", "The shares of the highest filled and the lowest empty state are means over any states that are degenerate with them. Those within 0.3 eV can differ, since a flatter band nearby can outweigh that state.", "The rest of the states lies in shells that aren't named, such as most elements' outer s, or in no orbital, as between the atoms.", "The remaining notes are on the crystal's structure and ground state.", "In a crystal of molecules, the gap in r²SCAN+rVV10 was typically 35 to 45% narrower than by G₀W₀ in our tests."], "structure": {"cell": {"a": 3.75, "b": 17.026, "c": 7.312}, "sites": [["C", "4c", 0.0386, 0.0919, 0.3821], ["C", "4c", 0.0637, 0.0409, 0.2311], ["C", "4c", 0.1025, 0.9297, 0.5627], ["C", "4c", 0.1427, 0.1706, 0.3668], ["C", "4c", 0.1849, 0.6492, 0.944], ["C", "4c", 0.2012, 0.0721, 0.0682], ["C", "4c", 0.2133, 0.6991, 0.794], ["H", "4c", 0.0716, 0.6696, 0.0716], ["H", "4c", 0.1165, 0.2081, 0.4856], ["H", "4c", 0.124, 0.7595, 0.8017], ["H", "4c", 0.2252, 0.0347, 0.9494], ["O", "2a", 0, 0, 0.6402], ["O", "4c", 0.2256, 0.3867, 0.3407]], "relaxed_in": "r²SCAN+rVV10", "starting_structure": "a measured one from the Crystallography Open Database"}, "values": {"filled_shells": {"C 2p": {"electrons_per_atom": 2.7, "centre_eV": -4.63, "lower_mark_eV": -9.5, "upper_mark_eV": -0.8}, "H 1s": {"electrons_per_atom": 0.7, "centre_eV": -5.41, "lower_mark_eV": -9.6, "upper_mark_eV": -2.8}, "O 2p": {"electrons_per_atom": 4.3, "centre_eV": -3.85, "lower_mark_eV": -7.1, "upper_mark_eV": -1.1}}, "shares_within_0.3_eV_of_the_valence_band_top_percent": {"C 2p": 98, "O 2p": 2, "the rest": 1}, "shares_within_0.3_eV_of_the_conduction_band_bottom_percent": {"C 2p": 76, "O 2p": 19, "the rest": 4}, "shares_of_the_highest_filled_state_percent": {"C 2p": 99, "O 2p": 1, "the rest": 1}, "shares_of_the_lowest_empty_state_percent": {"C 2p": 81, "O 2p": 14, "H 1s": 1, "the rest": 5}}, "ground_state": {"method": "r²SCAN+rVV10", "program": "our DFT code", "energy_above_hull_meV_per_atom": 233, "magnetic_order": "none"}, "run_times": {"this_property": ["Our DFT code, r²SCAN+rVV10 single point with density of states (50 atoms, 84 k-points, 480-point k-mesh for the density of states): 4.0 min on 16 vCPUs (Intel Xeon)."]}}